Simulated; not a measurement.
{"formula": "Ca3Rh4Si4", "space_group": "I-43m", "property": "optical response and colour of a metal", "method": {"name": "r²SCAN", "program": "dft", "known_error": "In our tests on 21 metals, its reflectance near 633 nm missed the measured one by 4 percentage points in the median, but by 19 to 28 in copper, TiN and AuAl₂, and in an earlier test by 38 in VN."}, "notes": ["The spectrum is that of independent particles, without local fields or spin–orbit coupling. The free electrons' damping isn't calculated, but taken as 0.1 eV. The transitions between bands are smeared by 0.1 eV, and their lifetimes, which would smooth peaks and dips, are left out.", "A reflectance is a flat surface's at normal incidence, and the colour is that of its mirror reflection in daylight. They and ε are means over polarisations. The film is free-standing and has that mean ε, and the sunlight is AM1.5G. The sphere is far smaller than the wavelength, and a value for a range is a mean over photon energy. The dip is the lowest clear local minimum from 390 to 750 nm, and its place is only rough.", "The lowest plasmon is taken as the first energy at which ε₁ rises through zero with an ε₂ under 2, or under 5 if that zero is sharp. The strongest peak of energy loss can lie far higher. Over 8 eV ε₁ often grazes zero, so the plasmon can be many eV wide, and another zero could have counted. Its energy hasn't been tested against measurement."], "values": {"unscreened_plasma_energy_of_free_electrons_eV": 2.49, "lowest_plasmon_eV": 14.18, "interband_onset_eV": null, "reflectance_percent": {"450 nm": 44, "550 nm": 45, "633 nm": 42, "650 nm": 44}, "permittivity_at_633_nm": {"ε1": 0.3, "ε2": 10}, "dip_in_reflectance": {"wavelength_nm": 610, "reflectance_percent": 40}, "interband_ε2": {"0.5 eV": 71, "0.75 eV": 63, "1 eV": 42, "1.25 eV": 21, "1.5 eV": 14, "2 eV": 10, "3 eV": 8.7, "5 eV": 7.1}, "colour_CIELAB": {"L*": 71, "a*": -2, "b*": 0, "C*": 2}, "sunlight_absorbed_by_an_opaque_piece_percent": 45, "daylight_through_a_10_nm_film_percent": 37, "absorption_of_a_small_sphere_in_water_um2_per_um3": {"400 to 700 nm": 22, "700 to 1350 nm": 7.8}, "mean_interband_ε2_from_800_to_2500_nm": 42}, "structure": {"cell": {"a": 7.405}, "sites": [["Ca", "6b", 0, 0.5, 0.5], ["Rh", "8c", 0.139, 0.139, 0.139], ["Si", "8c", 0.3175, 0.3175, 0.3175]], "relaxed_in": "r²SCAN", "starting_structure": "a calculated one from the Open Quantum Materials Database"}, "ground_state": {"method": "r²SCAN", "program": "dft", "energy_above_hull_meV_per_atom": 13, "magnetic_order": "none"}, "notes_on_the_results": {"notes": ["The mean ε₁ first rises through zero at 0.26 eV, but with an ε₂ of 96 that is too damped to count as a plasmon. The lowest zero that is sharp, or has little loss, is the plasmon at 14.18 eV.", "Up to 8 eV, the mean ε₂ of the transitions between bands has local peaks of 81 at 0.6 eV, 9.1 at 4.8 eV, 7.0 at 5.8 eV and 5.7 at 7.5 eV. It is already over 1 at 0.3 eV, the lowest energy that is looked at, so no onset is given. A clear window, in which it stays under 1 just above the plasmon, is looked for only where the plasmon lies under 5 eV.", "Between 0.5 and 5 eV, a small sphere of it in water absorbs with its most prominent peak at 3.40 eV, where its cross-section for each volume is 41 μm² per μm³ and ε is 0.15 + 7.0i. By 5 eV that cross-section has risen further, to 67. The sphere's plasmon needs ε₁ near −3.5 and a small ε₂."]}, "run_times": {"this_property": ["r²SCAN single point with independent-particle optics (11 atoms, 7×7×7 k-mesh, 153 bands, k·p interpolation between the k-points): 57 s on 4 vCPUs (AMD EPYC)."]}}